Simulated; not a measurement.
{"formula": "CaPd10P3", "space_group": "Fm-3m", "property": "optical response and colour of a metal", "method": {"name": "r²SCAN", "program": "dft", "known_error": "In our tests on 21 metals, its reflectance near 633 nm missed the measured one by 4 percentage points in the median, but by 19 to 28 in copper, TiN and AuAl₂, and in an earlier test by 38 in VN."}, "notes": ["The spectrum is that of independent particles, without local fields or spin–orbit coupling. The free electrons' damping isn't calculated, but taken as 0.1 eV. The transitions between bands are smeared by 0.1 eV, and their lifetimes, which would smooth peaks and dips, are left out.", "A reflectance is a flat surface's at normal incidence, and the colour is that of its mirror reflection in daylight. They and ε are means over polarisations. The film is free-standing and has that mean ε, and the sunlight is AM1.5G. The sphere is far smaller than the wavelength, and a value for a range is a mean over photon energy.", "The lowest plasmon is taken as the first energy at which ε₁ rises through zero with an ε₂ under 2, or under 5 if that zero is sharp. The strongest peak of energy loss can lie far higher. Over 8 eV ε₁ often grazes zero, so the plasmon can be many eV wide, and another zero could have counted. Its energy hasn't been tested against measurement."], "values": {"unscreened_plasma_energy_of_free_electrons_eV": 2.17, "lowest_plasmon_eV": 16.76, "interband_onset_eV": null, "reflectance_percent": {"450 nm": 46, "550 nm": 52, "633 nm": 59, "650 nm": 59}, "permittivity_at_633_nm": {"ε1": -5.7, "ε2": 18}, "interband_ε2": {"0.5 eV": 104, "0.75 eV": 44, "1 eV": 34, "1.25 eV": 31, "1.5 eV": 28, "2 eV": 17, "3 eV": 10, "5 eV": 5.6}, "plasmonic_quality_−ε1/ε2_at_633_nm": 0.33, "colour_CIELAB": {"L*": 78, "a*": 4, "b*": 8, "C*": 9}, "sunlight_absorbed_by_an_opaque_piece_percent": 43, "daylight_through_a_10_nm_film_percent": 32, "absorption_of_a_small_sphere_in_water_um2_per_um3": {"400 to 700 nm": 21, "700 to 1350 nm": 5.1}, "mean_interband_ε2_from_800_to_2500_nm": 42}, "structure": {"cell": {"a": 12.092}, "sites": [["Ca", "8c", 0.25, 0.25, 0.25], ["Pd", "32f", 0.3859, 0.3859, 0.3859], ["Pd", "48h", 0, 0.1722, 0.1722], ["P", "24e", 0.2601, 0, 0]], "relaxed_in": "r²SCAN", "starting_structure": "a calculated one from the Alexandria database"}, "ground_state": {"method": "r²SCAN", "program": "dft", "energy_above_hull_meV_per_atom": 19, "magnetic_order": "none"}, "notes_on_the_results": {"notes": ["The mean ε₁ first rises through zero at 0.17 eV, but with an ε₂ of 187 that is too damped to count as a plasmon. The lowest zero that is sharp, or has little loss, is the plasmon at 16.76 eV.", "Up to 8 eV, the mean ε₂ of the transitions between bands has a local peak of 5.6 at 7.1 eV. It is already over 1 at 0.3 eV, the lowest energy that is looked at, so no onset is given. A clear window, in which it stays under 1 just above the plasmon, is looked for only where the plasmon lies under 5 eV.", "The absorption of a small sphere of it in water has no strong, clear peak between 0.5 and 5 eV, but rises to 71 μm² per μm³ by 5 eV. The sphere's plasmon needs ε₁ near −3.5 and a small ε₂."]}, "run_times": {"this_property": ["r²SCAN single point with independent-particle optics (28 atoms, 5×5×5 k-mesh, 449 bands, k·p interpolation between the k-points): 5.4 min on 4 vCPUs (Intel Xeon)."]}}